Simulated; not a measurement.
{"material": "amorphous SiO₂/largely crystalline HfO₂ with an oxide layer of 75% Te and 25% Dy", "family": "dipole layers between amorphous silica and largely crystalline hafnia", "design": {"dopant": "Te", "codopant": "Dy", "share": 25}, "added_cations_1e14_per_cm2": {"Dy": 1.81, "Te": 5.44}, "method": "Learned potentials made this structure. NEP89 quenched the two films, and PET-MAD relaxed them, and then, with every mass set to 25 u, melted the middle of the stack at 5000 K, held it at 3200 K for 4.5 ps, cooled it to 1400 K in 9 ps and then to 100 K, and relaxed it. r²SCAN in our DFT code at 500 eV (PAW, Γ point, dipole correction) then relaxed it for up to 12 steps, towards 0.12 eV/Å. Atoms tagged 0 stayed where the potentials put them, and those tagged 2 moved as one body. The undoped stacks' and crystalline oxides' values were calculated beforehand in our DFT code, with the same PAW files. A threshold shift is the vacuum step of a blank, which is the same stack with a layer of HfO₂, less this stack's. The learned potential is poor for open 4f shells, so it melted Y in place of Dy, and only the DFT relaxation tells the two apart. There Dy is trivalent, with its 4f electrons held in the core, so their levels are left out of the gap.", "check_against_measurements": "This method missed its check: for six elements, differences between mean shifts were 0.32 V off, where 0.25 was allowed and predicting no change gives 0.44. That supports a large change's direction, and not its size. The other quantities are unchecked. Measured with Dy alone, in other stacks: about −0.25 V from a 1 nm cap, of which an unknown share reached the interface (Van Elshocht et al., Journal of Vacuum Science and Technology B 27, 209, 2009). No measured shift was compared for Te.", "limits": "There is no silicon channel, gate metal or fixed charge, and the layer was put at the interface by hand. The potentials have no explicit long-range electrostatics. PET-MAD's energies favour large dipoles more than r²SCAN's do, so it probably exaggerates differences between layers. The slab's free faces can set its gap. The melt's height is fixed by an assumed volume for each oxide, which the added thickness mostly repeats.", "note": "This is one small glass. Its step scatters from glass to glass by 0.6 to 1.2 V, depending on the layer, so only the mean of many is a prediction. A state's shares are as our DFT code divides it among the atoms, and another division would give other shares.", "caution": "Some of these results are doubtful; see the notes after them.", "zero_of_the_shifts": "The blank only adds HfO₂ to HfO₂, which should shift nothing, yet its vacuum step lies 0.26 ± 0.05 V from that of the stack with no layer, for an unknown cause. So the zero of these shifts is unsure by about that much, and those from the blank were mostly more negative than the measured ones.", "threshold_shift_of_all_cells_V": {"mean": -0.775, "standard_error": 0.076, "cells": 127, "mean_from_the_stack_with_no_layer": -0.503}, "r2SCAN": {"vacuum_step_hafnia_less_silica_eV": -0.119, "slab_gap_eV": 2.846, "highest_filled_state_shares": {"O": 0.95, "Si": 0.0, "Hf": 0.05, "Te": 0.0, "Dy": 0.0}, "lowest_empty_state_shares": {"O": 0.44, "Si": 0.05, "Hf": 0.0, "Te": 0.51, "Dy": 0.0}, "threshold_shift_V": -1.525, "largest_force_left_eV_per_angstrom": 0.058, "dopants": {"Dy": {"effective_coordination_number": 4.56, "oxygen_bond_angstrom": 2.236, "share_of_its_oxygens_on_Si": 0.1, "share_of_its_oxygens_on_Hf": 0.7}, "Te": {"effective_coordination_number": 3.17, "oxygen_bond_angstrom": 1.906, "share_of_its_oxygens_on_Si": 0.39, "share_of_its_oxygens_on_Hf": 0.39}}, "Si_O_Si_bridges": 44, "oxygens_on_one_Si": 8, "O_O_bonds": 0}, "structure_from_the_learned_potentials": {"cell_angstrom": [10.5, 10.5, 30.0], "elements": "O Si Si O O Si Si O O Si O O Si O O O O O Si O O O O O O O O O Si O O Si O O O Si Si O O O Si O O O Si O O Si O O Si Si Si O Si O O O O Si O O Si Si Si O Si Si O O O O O O Hf O Hf Hf O O O O Hf Hf O Hf O O O O O O Hf Hf O O Hf Hf O O Hf O O Hf Hf O O O O Hf Hf O O Hf O O Hf O O O O O Hf O O Hf O Hf O Hf O O O O Hf O O O Hf O O O O Hf O O Te O O Te O O O Te O O O O O Te O Dy O Te O Te Dy", "tags": "01110100000101101000111101010101000000001111011110100011100101011101100111221122212122111222121122112212222111121121112212121211122222121122112111111111111111111111111", "positions_angstrom": [[0.079, 10.281, 7.786], [7.559, 3.116, 11.817], [6.882, 5.803, 13.078], [1.113, 3.502, 9.914], [1.404, 2.57, 7.582], [6.579, 3.535, 9.141], [5.028, 10.358, 7.15], [2.867, 2.865, 5.472], [10.083, 4.404, 7.806], [9.795, 4.608, 6.194], [2.537, 8.238, 8.555], [6.527, 5.158, 9.26], [1.362, 2.436, 5.961], [4.45, 8.753, 12.683], [4.361, 0.762, 11.515], [9.0, 10.304, 5.627], [7.998, 7.018, 13.344], [5.268, 10.115, 8.73], [1.043, 3.939, 8.382], [8.203, 4.44, 5.843], [8.156, 9.366, 9.242], [5.958, 6.113, 11.741], [0.847, 2.037, 12.005], [10.334, 8.274, 14.174], [4.459, 1.349, 6.847], [9.98, 10.48, 12.849], [0.972, 0.906, 5.57], [5.995, 7.747, 9.662], [0.024, 10.211, 6.149], [1.49, 4.634, 12.202], [4.045, 9.175, 6.618], [4.73, 2.323, 11.176], [6.815, 3.069, 7.626], [0.403, 8.743, 5.628], [2.076, 5.134, 7.987], [9.358, 0.05, 8.838], [3.682, 5.298, 8.209], [0.218, 3.483, 5.434], [10.279, 6.094, 5.745], [7.656, 1.917, 5.508], [5.663, 6.224, 10.141], [1.088, 10.44, 15.098], [6.141, 5.509, 14.447], [3.308, 3.036, 11.429], [0.621, 7.326, 6.368], [4.13, 5.67, 9.769], [6.185, 9.651, 15.698], [6.527, 9.309, 9.641], [0.918, 8.772, 10.425], [2.228, 7.192, 6.157], [0.549, 9.673, 13.76], [4.264, 2.882, 6.318], [7.805, 0.562, 6.372], [8.265, 0.832, 7.917], [9.954, 1.196, 11.779], [5.258, 2.732, 9.708], [7.812, 4.506, 12.594], [6.435, 10.212, 6.368], [4.238, 3.925, 7.576], [1.215, 6.13, 11.665], [4.31, 6.599, 7.456], [1.13, 6.274, 10.058], [3.308, 7.849, 7.166], [1.714, 3.262, 11.381], [1.13, 7.693, 9.228], [9.832, 0.763, 10.213], [7.058, 3.302, 6.056], [9.584, 6.894, 13.686], [2.466, 7.082, 12.144], [5.545, 3.432, 5.439], [0.199, 7.421, 7.952], [8.681, 2.06, 12.302], [6.958, 7.222, 20.488], [3.181, 7.038, 17.128], [4.182, 3.815, 23.04], [0.3, 3.817, 24.515], [5.848, 9.092, 20.462], [3.281, 7.52, 19.133], [5.597, 5.57, 22.557], [3.067, 5.564, 22.752], [2.742, 0.313, 24.563], [6.993, 0.376, 20.749], [6.845, 2.064, 24.141], [0.448, 5.562, 20.397], [8.319, 5.565, 22.753], [6.846, 9.063, 24.141], [9.648, 2.105, 18.97], [1.693, 0.337, 20.697], [5.891, 2.726, 16.003], [7.991, 7.313, 24.564], [5.55, 3.818, 24.512], [5.594, 2.067, 22.555], [3.187, 3.731, 19.186], [1.596, 9.062, 24.142], [3.558, 4.195, 16.939], [9.671, 3.838, 20.859], [1.596, 5.563, 24.143], [4.183, 7.315, 23.042], [1.984, 2.058, 18.872], [9.476, 5.619, 18.975], [1.596, 2.064, 24.141], [0.3, 0.317, 24.514], [6.532, 9.891, 11.164], [9.433, 3.814, 23.041], [9.432, 7.316, 23.041], [0.3, 7.319, 24.517], [0.345, 2.068, 22.557], [7.132, 2.002, 18.767], [9.713, 0.309, 20.89], [8.397, 7.436, 19.071], [5.782, 5.527, 20.386], [3.068, 9.064, 22.753], [8.36, 4.126, 16.826], [8.377, 3.816, 19.113], [7.992, 0.313, 24.563], [4.536, 2.02, 18.859], [8.445, 0.334, 19.247], [4.439, 3.72, 20.868], [2.741, 7.311, 24.565], [3.068, 2.066, 22.752], [7.19, 9.187, 18.964], [8.318, 9.065, 22.752], [3.106, 0.334, 19.22], [2.742, 3.814, 24.566], [9.7, 7.336, 20.884], [9.432, 0.315, 23.039], [4.423, 0.344, 20.88], [5.85, 2.063, 20.46], [1.98, 9.146, 18.879], [4.181, 0.315, 23.04], [5.55, 0.319, 24.513], [0.347, 5.569, 22.558], [8.318, 2.066, 22.751], [5.549, 7.318, 24.516], [0.586, 9.046, 20.414], [0.346, 9.068, 22.557], [1.65, 5.202, 18.475], [1.71, 7.193, 20.417], [6.847, 5.563, 24.142], [5.597, 9.068, 22.558], [4.471, 7.412, 20.892], [6.996, 3.8, 20.639], [7.992, 3.813, 24.565], [0.572, 2.096, 20.412], [8.03, 7.628, 17.005], [1.912, 9.614, 12.877], [5.474, 10.309, 12.807], [9.844, 5.795, 14.867], [6.01, 2.65, 12.16], [2.789, 8.831, 11.429], [0.644, 3.662, 16.222], [4.209, 5.588, 19.136], [1.713, 3.895, 20.604], [9.53, 3.905, 15.382], [3.439, 0.428, 16.947], [6.848, 5.273, 18.592], [9.694, 9.063, 18.954], [4.506, 9.174, 18.931], [3.961, 0.613, 14.234], [2.182, 5.49, 16.652], [7.75, 3.145, 10.204], [5.981, 4.71, 16.482], [10.304, 6.539, 12.293], [2.646, 1.163, 15.424], [8.2, 0.232, 17.09], [7.984, 9.206, 15.952], [5.849, 1.029, 17.068]]}, "structure_after_r2SCAN": {"cell_angstrom": [10.5, 10.5, 30.0], "elements": "O Si Si O O Si Si O O Si O O Si O O O O O Si O O O O O O O O O Si O O Si O O O Si Si O O O Si O O O Si O O Si O O Si Si Si O Si O O O O Si O O Si Si Si O Si Si O O O O O O Hf O Hf Hf O O O O Hf Hf O Hf O O O O O O Hf Hf O O Hf Hf O O Hf O O Hf Hf O O O O Hf Hf O O Hf O O Hf O O O O O Hf O O Hf O Hf O Hf O O O O Hf O O O Hf O O O O Hf O O Te O O Te O O O Te O O O O O Te O Dy O Te O Te Dy", "tags": "01110100000101101000111101010101000000001111011110100011100101011101100111221122212122111222121122112212222111121121112212121211122222121122112111111111111111111111111", "positions_angstrom": [[0.079, 10.281, 7.786], [7.52, 3.209, 11.793], [6.842, 5.96, 12.945], [1.089, 3.521, 9.914], [1.404, 2.57, 7.582], [6.558, 3.588, 9.115], [5.028, 10.358, 7.15], [2.867, 2.865, 5.472], [10.083, 4.404, 7.806], [9.795, 4.608, 6.194], [2.537, 8.238, 8.555], [6.508, 5.21, 9.142], [1.362, 2.436, 5.961], [4.376, 8.852, 12.704], [4.377, 0.812, 11.367], [9.0, 10.304, 5.627], [7.944, 7.186, 13.15], [5.268, 10.115, 8.73], [1.043, 3.939, 8.382], [8.203, 4.44, 5.843], [8.172, 9.383, 9.258], [5.93, 6.204, 11.612], [0.816, 2.08, 12.008], [10.285, 8.364, 14.12], [4.459, 1.349, 6.847], [9.892, 10.512, 12.738], [0.972, 0.906, 5.57], [6.003, 7.774, 9.533], [0.024, 10.211, 6.149], [1.438, 4.671, 12.211], [4.045, 9.175, 6.618], [4.701, 2.388, 11.142], [6.815, 3.069, 7.626], [0.403, 8.743, 5.628], [2.076, 5.134, 7.987], [9.358, 0.05, 8.838], [3.682, 5.298, 8.209], [0.218, 3.483, 5.434], [10.279, 6.094, 5.745], [7.656, 1.917, 5.508], [5.656, 6.277, 10.029], [1.0, 10.662, 14.93], [6.03, 5.738, 14.271], [3.279, 3.094, 11.426], [0.621, 7.326, 6.368], [4.121, 5.686, 9.749], [6.022, 9.888, 15.347], [6.529, 9.328, 9.637], [0.895, 8.797, 10.396], [2.228, 7.192, 6.157], [0.48, 9.764, 13.674], [4.264, 2.882, 6.318], [7.805, 0.562, 6.372], [8.265, 0.832, 7.917], [9.91, 1.272, 11.734], [5.226, 2.826, 9.683], [7.758, 4.622, 12.536], [6.435, 10.212, 6.368], [4.238, 3.925, 7.576], [1.2, 6.172, 11.664], [4.31, 6.599, 7.456], [1.167, 6.294, 10.055], [3.308, 7.849, 7.166], [1.686, 3.305, 11.388], [1.128, 7.711, 9.228], [9.818, 0.851, 10.166], [7.058, 3.302, 6.056], [9.502, 7.021, 13.579], [2.446, 7.111, 12.175], [5.545, 3.432, 5.439], [0.199, 7.421, 7.952], [8.658, 2.163, 12.264], [6.738, 7.595, 20.014], [2.814, 7.397, 16.696], [3.967, 4.208, 22.609], [0.086, 4.211, 24.084], [5.64, 9.47, 20.029], [3.066, 7.915, 18.689], [5.383, 5.963, 22.126], [2.853, 5.958, 22.321], [2.527, 0.707, 24.132], [6.788, 0.754, 20.325], [6.631, 2.457, 23.71], [0.222, 5.937, 19.968], [8.104, 5.958, 22.322], [6.632, 9.456, 23.71], [9.434, 2.478, 18.559], [1.484, 0.725, 20.307], [5.576, 2.861, 15.579], [7.776, 7.706, 24.133], [5.336, 4.211, 24.081], [5.38, 2.461, 22.124], [2.958, 4.103, 18.783], [1.382, 9.456, 23.711], [3.334, 4.545, 16.54], [9.466, 4.223, 20.429], [1.382, 5.957, 23.712], [3.969, 7.708, 22.611], [1.767, 2.429, 18.468], [9.225, 6.002, 18.557], [1.382, 2.457, 23.71], [0.086, 0.711, 24.083], [6.49, 9.845, 11.168], [9.219, 4.208, 22.61], [9.218, 7.71, 22.61], [0.085, 7.712, 24.086], [0.131, 2.462, 22.126], [6.906, 2.371, 18.355], [9.509, 0.696, 20.464], [8.22, 7.847, 18.657], [5.548, 5.905, 19.953], [2.854, 9.457, 22.322], [8.13, 4.29, 16.503], [8.152, 4.182, 18.724], [7.777, 0.707, 24.132], [4.32, 2.414, 18.45], [8.244, 0.725, 18.839], [4.226, 4.119, 20.435], [2.527, 7.705, 24.134], [2.853, 2.46, 22.32], [6.976, 9.584, 18.51], [8.104, 9.458, 22.321], [2.89, 0.723, 18.842], [2.528, 4.207, 24.135], [9.49, 7.739, 20.442], [9.218, 0.709, 22.608], [4.223, 0.724, 20.455], [5.641, 2.451, 20.05], [1.777, 9.546, 18.477], [3.967, 0.709, 22.609], [5.335, 0.712, 24.082], [0.133, 5.962, 22.127], [8.104, 2.459, 22.32], [5.335, 7.711, 24.085], [0.382, 9.438, 19.997], [0.132, 9.461, 22.126], [1.376, 5.502, 18.025], [1.489, 7.556, 19.939], [6.632, 5.957, 23.711], [5.382, 9.461, 22.127], [4.253, 7.804, 20.444], [6.782, 4.18, 20.254], [7.778, 4.207, 24.134], [0.357, 2.482, 19.998], [7.971, 8.023, 16.573], [1.839, 9.659, 12.798], [5.401, 10.414, 12.78], [9.64, 5.892, 14.732], [5.977, 2.73, 12.124], [2.783, 8.839, 11.438], [0.464, 3.765, 15.9], [3.968, 5.975, 18.694], [1.502, 4.284, 20.198], [9.337, 3.99, 15.121], [3.261, 0.749, 16.606], [6.582, 5.562, 18.167], [9.499, 9.476, 18.528], [4.311, 9.562, 18.485], [3.827, 0.804, 13.934], [1.936, 5.8, 16.238], [7.723, 3.23, 10.182], [5.697, 4.835, 16.185], [10.281, 6.624, 12.23], [2.515, 1.445, 15.076], [8.009, 0.626, 16.653], [7.855, 9.59, 15.55], [5.63, 1.242, 16.769]]}, "notes_on_the_results": {"known_limit": "Where our DFT code holds a lanthanide's 4f shell in the core, it uses pslibrary's PAW files with an added f projector. That projector was set by agreement with VASP, so a repeat in VASP isn't wholly independent. "}, "run_times": ["melt and quench of 2 cells with the learned potential PET-MAD, 64 runs (167 atoms): 2,079 to 9,464 s each on 4 vCPUs (AMD EPYC, Intel Xeon).", "r²SCAN relaxation in our DFT code, 127 runs (167 atoms): 166 to 764 s each on 16 vCPUs (AMD EPYC, Intel Xeon).", "HSE06 single point in our DFT code, 4 runs (167 atoms): 463 to 773 s each on 16 vCPUs (AMD EPYC)."]}